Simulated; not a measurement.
{"formula": "Ba3(AsO4)2", "space_group": "R-3m", "property": "point defect", "of": {"defect": "W on As's site"}, "method": {"name": "HSE06 supercell at one k-point, with the atoms held where r²SCAN left them after a search in PBEsol, and corrected for its size", "program": "VASP 6.6.1, with our DFT code for the band gap and the permittivities, and pydefect 0.10.1 for the correction", "known_error": "Twenty donors' levels were 0.13 eV from measured ones on average, but the eight deeper than 0.1 eV were 0.3 off and the worst 1.2."}, "notes": ["Charges from +1 to −1 were calculated, in a supercell of 52 atoms whose images lie 9.7 Å apart. There, at one mean-value k-point, away from Γ, VASP relaxed twelve defect structures with PBEsol, and then, with r²SCAN, the best at each charge that the defect held. A relaxation stops, often at its first step in the second functional, once it is predicted to gain under 4 meV more in the first or 8 meV in the second, and that gain is counted. One that runs out of steps may have up to 50 meV left. The size correction (after Kumagai and Oba) uses a static permittivity of 10 to 23 by axis.", "Where W has a partly filled d or f shell, its levels are less sure, since its structures and spins come from semilocal functionals, and a hybrid too can misplace such a shell.", "Each charge's spin was chosen at a k-point that splits degenerate levels, and in PBEsol unless another came close there, so a higher one may be the true one. Only the nearest neighbours are listed, so longer bonds may be left out.", "Spin–orbit coupling is left out, though it is strong in the 5d shell of W, so any level or spin that involves that shell is less sure.", "The remaining notes are on the crystal's structure and ground state.", "The gap in r²SCAN is typically 20 to 30% too narrow, by our tests."], "caution": "Some of these results are doubtful; see the notes after them.", "values": {"host_band_gap_eV": 6.28, "stable_charges": [1, 0, -1], "transition_levels": [{"charges": "+1/0", "above_valence_band_eV": 4.83, "below_conduction_band_eV": 1.46}, {"charges": "0/-1", "above_valence_band_eV": 5.19, "below_conduction_band_eV": 1.09}]}, "structure": {"cell": {"a": 5.783, "c": 21.291}, "sites": [["Ba", "3a", 0, 0, 0], ["Ba", "6c", 0, 0, 0.2061], ["As", "6c", 0, 0, 0.4071], ["O", "6c", 0, 0, 0.3279], ["O", "18h", 0.1595, 0.8405, 0.5659]], "relaxed_in": "r²SCAN", "starting_structure": "a measured one from the Crystallography Open Database"}, "ground_state": {"method": "r²SCAN", "program": "our DFT code", "energy_above_hull_meV_per_atom": 0, "magnetic_order": "none"}, "notes_on_the_results": {"notes": ["VASP then ran HSE06 on three of the defect's structures and on the perfect cell, with the atoms held. Those are the states that were stable in r²SCAN or might become so, with any other spin that lay lowest in PBEsol but that neither of the two could hold, and the hybrid hasn't tested any other charge. The valence-band top is the perfect cell's highest level, moved by r²SCAN's step from its k-point to the true top, and the gap of 6.3 eV is HSE06's by our DFT code.", "As the Fermi level rises through the gap, the defect's charge goes from +1 to 0, then −1. (+1/0) lies 4.83 eV above the valence-band top and 1.46 eV below the conduction-band bottom. (0/−1) lies 5.19 eV above the valence-band top and 1.09 eV below the conduction-band bottom.", "Counting from the valence-band top, the study from r²SCAN's energies, in the same gap, has (+1/0) at 4.90 eV; (0/−1) at 5.18 eV.", "At a charge of +1, it has 4 O at 1.79 Å, where As had 4 O at 1.69 Å. At a charge of 0, with one unpaired electron and 78% of the atoms' spin on one W, it has 4 O at 1.82 to 1.85 Å, where As had 4 O at 1.69 Å. At a charge of −1, it has 4 O at 1.86 to 1.91 Å, where As had 4 O at 1.69 Å, and one O atom has moved 1.1 Å off its site.", "At a charge of +1, HSE06 leaves a force of 0.8 eV/Å, net of any in the perfect cell, on an atom, so that state might gain up to some tenths of an eV by relaxing.", "In the study in r²SCAN, the last electron at a charge of −1 is bound hardly more deeply, if at all, than one that traps itself in the perfect crystal, which gains 0.97 eV with its self-interaction avoided. So it may belong or pass to the host, and that charge may not be stable. HSE06 often makes so wide a gap too narrow, by a few tenths of an eV or, in the widest, by over 2 eV, so levels may lie further from one edge or both than is given, and one just inside the true gap may be missed."]}, "run_times": {"this_property": ["Our DFT code, r²SCAN single point (13 atoms, 4×4×4 k-mesh): 7 s on 4 vCPUs (AMD EPYC).", "Our DFT code, HSE06 single point with band energies (13 atoms, 25 k-points, bands at 1 k-point): 20 s on 16 vCPUs (AMD EPYC).", "Our DFT code, r²SCAN single point with band energies (13 atoms, 108 k-points, bands at 4 k-points): 11 s on 4 vCPUs (AMD EPYC).", "Our DFT code, r²SCAN DFPT Γ-point phonons, permittivity and Born charges with their ground state (13 atoms, 4×4×4 k-mesh, further k-points of its own for the field's response): 24 s on 16 vCPUs (AMD EPYC).", "pydefect, finite-size charge corrections, 13 runs: 2 to 3 s each on 4 vCPUs (AMD EPYC), summing to 31 s.", "Its runs, timed or not, include those on the perfect crystal, and the semilocal search for the defect's structures."]}}